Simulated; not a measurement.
{"formula": "Sm(NH2SO3)3·2H2O", "space_group": "P-1", "property": "orbital make-up of the electronic states", "method": {"name": "r²SCAN+rVV10, with Löwdin's projections of the states", "program": "our DFT code", "known_error": "In our tests on 61 crystals, our DFT code and VASP agreed within 0.05 eV on a centre and 1 point on a share nine times in ten, but another choice of orbitals often changes a share by 10 to 60% of itself, and typically moves a centre by 0.1 eV, or by 0.3 for an early metal's d and 0.7 for a metal's p."}, "notes": ["Our DFT code projects the states on free atoms' orbitals, made orthogonal by Löwdin's method, and our own script averages over energy, so counts and shares are approximate.", "A shell's centre is the mean energy of the middle 80% of its filled states, over all its element's atoms, and its marks are the means around their 10% and 90% points. Its count includes its share of the bonds, so a formally empty shell has one too.", "What a shell has below the lowest energy that is counted, as in the 2s bands of N, O and F, is left out, so its count can be short.", "Energies are from the valence-band top, and states are counted down to −12 eV. A shell may have gaps between its marks, so its centre is a mean and needn't be a level. Weight in a distant band can pull a mark far out, and the centre too.", "The shares of the highest filled and the lowest empty state are means over any states that are degenerate with them. Those within 0.3 eV can differ, since a flatter band nearby can outweigh that state.", "The rest of the states lies in shells that aren't named, such as most elements' outer s, or in no orbital, as between the atoms. At the lowest empty state it is so large that the named shells are a poor description. Most metals' empty p shells aren't projected on, so their neighbours' counts and shares take in part of that weight.", "The d shell of Sm is wide enough to take in part of the neighbours' states, so its weight in the filled states can be too high.", "The remaining notes are on the crystal's structure and ground state.", "Sm is calculated as trivalent, with its 4f electrons held in the core, so their moment and levels are left out. Its PAW file is pslibrary's, regenerated with an added f projector that was set by agreement with VASP.", "Sm's empty 4f level may really lie below the conduction band, and narrow the gap.", "The gap in r²SCAN+rVV10 is usually too narrow, unless a real 4f level lies inside it."], "structure": {"cell": {"a": 7.733, "b": 8.908, "c": 9.094, "alpha": 117.66, "beta": 94.5, "gamma": 92.37}, "sites": [["Sm", "2i", 0.2227, 0.3773, 0.215], ["N", "2i", 0.2173, 0.9122, 0.254], ["N", "2i", 0.2326, 0.3302, 0.6946], ["N", "2i", 0.3209, 0.8665, 0.738], ["H", "2i", 0.1209, 0.9732, 0.3247], ["H", "2i", 0.1311, 0.2427, 0.6232], ["H", "2i", 0.1923, 0.4498, 0.7501], ["H", "2i", 0.2791, 0.0231, 0.1391], ["H", "2i", 0.3013, 0.0236, 0.9652], ["H", "2i", 0.3267, 0.3257, 0.8794], ["H", "2i", 0.3184, 0.9007, 0.3267], ["H", "2i", 0.3874, 0.7858, 0.7674], ["H", "2i", 0.3956, 0.9036, 0.6709], ["H", "2i", 0.5068, 0.3469, 0.9895], ["S", "2i", 0.1369, 0.7651, 0.6206], ["S", "2i", 0.1393, 0.7234, 0.1044], ["S", "2i", 0.3944, 0.3226, 0.5843], ["O", "2i", 0.0297, 0.2457, 0.9546], ["O", "2i", 0.0345, 0.7374, 0.7359], ["O", "2i", 0.0663, 0.88, 0.5638], ["O", "2i", 0.1202, 0.6058, 0.1754], ["O", "2i", 0.1737, 0.602, 0.4845], ["O", "2i", 0.2643, 0.6724, 0.9823], ["O", "2i", 0.3079, 0.0951, 0.0866], ["O", "2i", 0.323, 0.2884, 0.4169], ["O", "2i", 0.3806, 0.3439, 0.989], ["O", "2i", 0.4942, 0.1859, 0.5775], ["O", "2i", 0.4871, 0.4926, 0.6797]], "relaxed_in": "r²SCAN+rVV10", "starting_structure": "a calculated one from the Materials Project"}, "values": {"filled_shells": {"Sm 5d": {"electrons_per_atom": 1.1, "centre_eV": -4.19, "lower_mark_eV": -7.9, "upper_mark_eV": -1.2}, "N 2p": {"electrons_per_atom": 4.2, "centre_eV": -4.16, "lower_mark_eV": -8.1, "upper_mark_eV": -0.2}, "H 1s": {"electrons_per_atom": 0.4, "centre_eV": -6.52, "lower_mark_eV": -8.7, "upper_mark_eV": -3.5}, "S 3p": {"electrons_per_atom": 1.3, "centre_eV": -6.28, "lower_mark_eV": -7.8, "upper_mark_eV": -3.8}, "O 2p": {"electrons_per_atom": 4.9, "centre_eV": -2.79, "lower_mark_eV": -6.7, "upper_mark_eV": -0.4}}, "shares_within_0.3_eV_of_the_valence_band_top_percent": {"O 2p": 67, "N 2p": 30, "the rest": 3}, "shares_within_0.3_eV_of_the_conduction_band_bottom_percent": {"Sm 5d": 74, "O 2p": 6, "S 3p": 4, "H 1s": 4, "N 2p": 1, "the rest": 11}, "shares_of_the_highest_filled_state_percent": {"O 2p": 72, "N 2p": 25, "the rest": 2}, "shares_of_the_lowest_empty_state_percent": {"H 1s": 27, "Sm 5d": 16, "O 2p": 3, "S 3p": 1, "N 2p": 1, "the rest": 52}}, "ground_state": {"method": "r²SCAN+rVV10", "program": "our DFT code", "energy_above_hull_meV_per_atom": 70, "magnetic_order_without_4f_moments": "none"}, "run_times": {"this_property": ["Our DFT code, r²SCAN+rVV10 single point with density of states (56 atoms, 48 k-points, 392-point k-mesh for the density of states): 2.6 min on 16 vCPUs (AMD EPYC)."]}}